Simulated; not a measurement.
{"material": "amorphous Al₀.₅Ti₀.₅O₁.₀₇N₀.₄₆ on Ge₇Sn", "family": "amorphous insulators on silicon, germanium and other cubic channels", "design": {"channel": "Ge7Sn", "host": "Al", "guest": "Ti", "share": 0.5, "nitrogen": 0.3}, "what": "one periodic stack of amorphous Al₀.₅Ti₀.₅O₁.₀₇N₀.₄₆ and Ge₇Sn(001), with two interfaces", "formula": "Al30Sn12Ti30Ge76N32O73", "method": "A stack is periodic, with two abrupt interfaces on Ge₇Sn(001), and has no native oxide, interlayer, hydrogen or fixed charge. The insulator has just enough extra anions to take the electrons of the faces' cut bonds. The channel is an unstrained, ordered cell of eight atoms, and not a random alloy. The insulator was melted and quenched between the faces by the learned potential PET-MAD, with every mass set to 25 u, under restraints that keep the channel whole, its back bonds free of anions, the anions apart and the film unpolarised. Then r²SCAN relaxed it for up to about eight steps at one k-point, with the channel's inner planes held, and lined up the two sides by the potentials at their atoms. The insulator's edges are medians over 6 cells of the glass alone, which PET-MAD quenched and r²SCAN relaxed. They are from PBE0 with 1/ε∞ of exact exchange, in one snapshot of PET-MAD's zero-point and 300 K vibrations. The channel's edges are HSE06's at r²SCAN's lattice, with the valence edge raised as spin–orbit coupling raises r²SCAN's. The code is our DFT code, but for the channel's lattice and spin–orbit shift and the glass's ε∞, which are VASP's.", "check_against_measurements": {"summary": "This method failed its check, against internal photoemission from one group on 12 channels and photoemission from seven groups on silicon. Between channels, a change in the insulator's conduction edge over the channel's valence edge was 0.68 eV off (root mean square), where 0.5 was allowed and predicting no change gives 0.70. A change of insulator was 0.69 eV off for electrons, against 0.64, and 0.87 for holes, against 0.92. Without silica, both were about twice as far off as predicting no change. Against internal photoemission, the conduction edges of insulators other than silica lay 0.5 eV too low on silicon, on average, and 0.5 eV too high on germanium. Barriers for holes were 0.7 eV too high on average, and Al₂O₃'s and HfO₂'s on silicon 0.9 to 2.3 eV too high. Nine of the alloy channels weren't compared, SiGe among them. The channel's gap, which the barrier for electrons subtracts, is unchecked, as are the density, the permittivity and the bonds.", "properties": {}}, "caveats": ["The potential feels no long-range field, and it sets where the ions near the interface end up, and so the interface's dipole. Melting eight pairs again in r²SCAN moved their mean barriers by up to 0.7 eV, and the standard errors leave that out.", "A stack has a gap if r²SCAN gives it over 0.3 eV at its one k-point. The others are averaged in, and the mean is unsound if they are the majority.", "By our own rule, a cell is partly crystallised if its cations' strongest Bragg peak is over half a perfect crystal's. Glassy ones have 0.15 to 0.4 of it, and some lie between.", "The hybrid's gaps of these glasses can miss those of real films by about 2 eV either way. Silica's is 9.9 eV against a measured 8.9 (Afanas'ev and Stesmans, 2000)."], "caution": "Some of these results are doubtful; see the notes after them.", "against_photoemission": "This very pair wasn't compared. In the check's Al₂O₃ on Ge₇Sn, the insulator's conduction edge over the channel's valence edge is within 0.1 eV of one group's measured value, and the barrier for holes is 0.97 eV above what follows from that group's gap of the insulator. Nitrogen moves the valence edge, and this design may miss by another amount.", "this_stack": {"electron_barrier_ev": null, "hole_barrier_ev": null, "r2scan_gap_at_one_k_point_ev": 0.072}, "mean_of_all_stacks": {"electron_barrier_ev": null, "hole_barrier_ev": null, "percent_with_a_gap": 40.0}, "partly_crystallised": false, "strongest_bragg_peak_of_the_cations": 0.194, "mean_atom_of_the_channel_faces": {"bonds_to_insulator_anions": 1.938, "bonds_to_insulator_cations": 0.188, "bonds_along_the_face": 0.0, "share_with_under_four_bonds": 0.062}, "largest_force_left_ev_angstrom": 0.085, "quench_ps": 13.8, "structure_from_learned_potential": {"lattice_angstrom": [[11.592, 0.0, 0.0], [0.0, 11.592, 0.0], [0.0, 0.0, 32.163]], "sites_fractional": [["Ge", 0.9993, 0.9722, 0.4454], ["Ge", 0.2816, 0.2702, 0.4516], ["Ge", 0.0049, 0.4794, 0.4707], ["Ge", 0.2615, 0.7879, 0.4559], ["Ge", 0.4644, 0.9767, 0.4586], ["Ge", 0.798, 0.2714, 0.4556], ["Ge", 0.4889, 0.4668, 0.4537], ["Ge", 0.777, 0.7881, 0.4592], ["Ge", 0.1267, 0.3809, 0.4131], ["Sn", 0.3863, 0.1236, 0.4034], ["Ge", 0.1294, 0.8616, 0.4015], ["Sn", 0.3786, 0.6283, 0.4122], ["Ge", 0.6364, 0.3698, 0.4105], ["Sn", 0.8894, 0.1273, 0.402], ["Ge", 0.6161, 0.8699, 0.4135], ["Sn", 0.8875, 0.6219, 0.4167], ["Ge", 0.0154, 0.2645, 0.3601], ["Ge", 0.2458, 0.9965, 0.3598], ["Ge", 0.9989, 0.7449, 0.3604], ["Ge", 0.2463, 0.5012, 0.3638], ["Ge", 0.5151, 0.2588, 0.3599], ["Ge", 0.7396, 0.9951, 0.3636], ["Ge", 0.5043, 0.7524, 0.3623], ["Ge", 0.7515, 0.5005, 0.3649], ["Ge", 0.125, 0.125, 0.3169], ["Ge", 0.375, 0.375, 0.3169], ["Ge", 0.125, 0.625, 0.3169], ["Ge", 0.375, 0.875, 0.3169], ["Ge", 0.625, 0.125, 0.3169], ["Ge", 0.875, 0.375, 0.3169], ["Ge", 0.625, 0.625, 0.3169], ["Ge", 0.875, 0.875, 0.3169], ["Ge", 0.0041, 0.9959, 0.2733], ["Ge", 0.2459, 0.2541, 0.2733], ["Ge", 0.0041, 0.4959, 0.2733], ["Ge", 0.2459, 0.7541, 0.2733], ["Ge", 0.5041, 0.9959, 0.2733], ["Ge", 0.7459, 0.2541, 0.2733], ["Ge", 0.5041, 0.4959, 0.2733], ["Ge", 0.7459, 0.7541, 0.2733], ["Ge", 0.125, 0.375, 0.2267], ["Sn", 0.375, 0.125, 0.2267], ["Ge", 0.125, 0.875, 0.2267], ["Sn", 0.375, 0.625, 0.2267], ["Ge", 0.625, 0.375, 0.2267], ["Sn", 0.875, 0.125, 0.2267], ["Ge", 0.625, 0.875, 0.2267], ["Sn", 0.875, 0.625, 0.2267], ["Ge", 0.0041, 0.2541, 0.1802], ["Ge", 0.2459, 0.9959, 0.1802], ["Ge", 0.0041, 0.7541, 0.1802], ["Ge", 0.2459, 0.4959, 0.1802], ["Ge", 0.5041, 0.2541, 0.1802], ["Ge", 0.7459, 0.9959, 0.1802], ["Ge", 0.5041, 0.7541, 0.1802], ["Ge", 0.7459, 0.4959, 0.1802], ["Ge", 0.125, 0.125, 0.1366], ["Ge", 0.375, 0.375, 0.1366], ["Ge", 0.125, 0.625, 0.1366], ["Ge", 0.375, 0.875, 0.1366], ["Ge", 0.625, 0.125, 0.1366], ["Ge", 0.875, 0.375, 0.1366], ["Ge", 0.625, 0.625, 0.1366], ["Ge", 0.875, 0.875, 0.1366], ["Ge", 0.0012, 0.0027, 0.0915], ["Ge", 0.245, 0.2499, 0.0912], ["Ge", 0.9983, 0.5056, 0.0936], ["Ge", 0.245, 0.7549, 0.0923], ["Ge", 0.5074, 0.994, 0.0902], ["Ge", 0.7457, 0.2541, 0.0893], ["Ge", 0.5007, 0.5005, 0.0929], ["Ge", 0.7587, 0.7484, 0.0939], ["Ge", 0.1111, 0.3789, 0.0501], ["Sn", 0.3775, 0.1229, 0.0412], ["Ge", 0.1022, 0.8568, 0.0475], ["Sn", 0.3898, 0.6419, 0.0439], ["Ge", 0.6215, 0.3859, 0.045], ["Sn", 0.8982, 0.1514, 0.0397], ["Ge", 0.6525, 0.8772, 0.0484], ["Sn", 0.9063, 0.6554, 0.0409], ["Ge", 0.9747, 0.3347, 0.9862], ["Ge", 0.2414, 0.9665, 0.0014], ["Ge", 0.984, 0.8044, 0.9715], ["Ge", 0.2489, 0.4956, 0.0084], ["Ge", 0.4714, 0.2904, 0.9937], ["Ge", 0.7764, 0.9965, 0.9976], ["Ge", 0.5763, 0.721, 0.0018], ["Ge", 0.7594, 0.5088, 0.0009], ["N", 0.3181, 0.9271, 0.4766], ["O", 0.4506, 0.7944, 0.8777], ["N", 0.771, 0.2308, 0.8098], ["N", 0.3032, 0.8909, 0.9543], ["O", 0.4401, 0.7403, 0.7244], ["O", 0.5237, 0.7907, 0.6435], ["N", 0.8838, 0.72, 0.6764], ["O", 0.7301, 0.8036, 0.6029], ["O", 0.2736, 0.2184, 0.9252], ["N", 0.931, 0.8348, 0.8734], ["N", 0.2078, 0.8021, 0.6625], ["Al", 0.2198, 0.3731, 0.939], ["Al", 0.3994, 0.2768, 0.9014], ["Ti", 0.1621, 0.6887, 0.7101], ["O", 0.1838, 0.7356, 0.4981], ["N", 0.6672, 0.6183, 0.9717], ["Ti", 0.2971, 0.4681, 0.6018], ["Ti", 0.0069, 0.9513, 0.7496], ["Ti", 0.0549, 0.1984, 0.7114], ["Al", 0.9836, 0.021, 0.6582], ["O", 0.3298, 0.3767, 0.8032], ["N", 0.7469, 0.268, 0.7282], ["N", 0.9282, 0.5763, 0.5998], ["O", 0.5387, 0.5921, 0.7788], ["O", 0.0368, 0.9288, 0.62], ["Al", 0.2077, 0.9317, 0.6955], ["N", 0.0751, 0.2956, 0.9458], ["O", 0.3366, 0.3765, 0.9843], ["O", 0.7643, 0.9999, 0.7623], ["Al", 0.0157, 0.464, 0.5693], ["O", 0.1404, 0.0304, 0.9645], ["O", 0.9569, 0.131, 0.754], ["O", 0.0444, 0.5958, 0.7491], ["Ti", 0.4354, 0.7004, 0.6009], ["Ti", 0.5995, 0.5285, 0.8321], ["O", 0.7307, 0.9685, 0.5408], ["O", 0.6965, 0.8181, 0.902], ["Ti", 0.8547, 0.7093, 0.8508], ["N", 0.9371, 0.4179, 0.6859], ["Ti", 0.2898, 0.2381, 0.7855], ["N", 0.8616, 0.9007, 0.9631], ["Al", 0.167, 0.6402, 0.5381], ["Al", 0.0245, 0.9812, 0.5678], ["Ti", 0.4611, 0.074, 0.736], ["O", 0.2701, 0.6068, 0.7394], ["O", 0.3328, 0.8059, 0.7999], ["O", 0.5463, 0.4036, 0.8588], ["O", 0.5273, 0.0245, 0.5054], ["O", 0.9302, 0.155, 0.6463], ["Al", 0.8254, 0.9108, 0.9056], ["O", 0.402, 0.2411, 0.7383], ["Al", 0.6091, 0.7974, 0.8562], ["Ti", 0.4473, 0.894, 0.925], ["Al", 0.8048, 0.1473, 0.7614], ["N", 0.5291, 0.2324, 0.546], ["O", 0.3365, 0.6064, 0.8331], ["Al", 0.6256, 0.9007, 0.6256], ["Al", 0.049, 0.3255, 0.8295], ["O", 0.1078, 0.0595, 0.8918], ["O", 0.1872, 0.7977, 0.8713], ["O", 0.5623, 0.0274, 0.6044], ["O", 0.3404, 0.1522, 0.6579], ["Ti", 0.7339, 0.6951, 0.6547], ["O", 0.2793, 0.1849, 0.5043], ["N", 0.0633, 0.0334, 0.4931], ["O", 0.3105, 0.4064, 0.8927], ["O", 0.0068, 0.6753, 0.8247], ["O", 0.5277, 0.8134, 0.9611], ["Al", 0.6112, 0.1454, 0.926], ["O", 0.522, 0.0264, 0.906], ["Ti", 0.787, 0.3849, 0.7844], ["O", 0.7271, 0.1851, 0.5784], ["O", 0.7499, 0.4973, 0.8241], ["N", 0.5749, 0.5442, 0.4898], ["Ti", 0.2817, 0.2681, 0.6902], ["Al", 0.6389, 0.5669, 0.7344], ["O", 0.9311, 0.8791, 0.5476], ["Ti", 0.6314, 0.3181, 0.5839], ["O", 0.1341, 0.4461, 0.6055], ["N", 0.7895, 0.5076, 0.7379], ["Ti", 0.0028, 0.6838, 0.6298], ["O", 0.6828, 0.9017, 0.6765], ["O", 0.7216, 0.7557, 0.8215], ["O", 0.1845, 0.5133, 0.9595], ["O", 0.921, 0.3533, 0.5817], ["O", 0.7494, 0.7308, 0.5141], ["N", 0.4525, 0.1989, 0.8539], ["O", 0.6035, 0.3661, 0.7847], ["N", 0.5777, 0.4365, 0.7047], ["N", 0.093, 0.9634, 0.8081], ["Ti", 0.646, 0.5942, 0.5331], ["N", 0.5269, 0.3052, 0.6295], ["Ti", 0.5965, 0.2646, 0.8341], ["Al", 0.1374, 0.1577, 0.934], ["Al", 0.0368, 0.5436, 0.8005], ["O", 0.3313, 0.3565, 0.5691], ["O", 0.7659, 0.3312, 0.6328], ["Al", 0.8092, 0.4646, 0.6045], ["O", 0.3292, 0.4039, 0.6655], ["O", 0.3237, 0.9807, 0.7257], ["O", 0.8939, 0.3712, 0.4812], ["O", 0.1136, 0.7242, 0.5837], ["N", 0.0857, 0.5925, 0.6703], ["N", 0.672, 0.7095, 0.7105], ["Al", 0.2837, 0.4666, 0.8436], ["Ti", 0.4425, 0.0446, 0.8475], ["O", 0.8257, 0.6223, 0.8956], ["O", 0.3356, 0.0647, 0.7972], ["O", 0.6864, 0.0779, 0.9651], ["N", 0.1024, 0.0498, 0.6964], ["Ti", 0.1975, 0.8451, 0.606], ["O", 0.1298, 0.4608, 0.8345], ["Ti", 0.8066, 0.8405, 0.718], ["N", 0.5115, 0.2601, 0.9417], ["O", 0.9531, 0.4088, 0.7975], ["Al", 0.4834, 0.4342, 0.659], ["O", 0.4369, 0.5513, 0.627], ["O", 0.5698, 0.9353, 0.8309], ["Ti", 0.4964, 0.1532, 0.642], ["O", 0.1796, 0.979, 0.5639], ["O", 0.7684, 0.1619, 0.4951], ["Ti", 0.2462, 0.9294, 0.7794], ["N", 0.6888, 0.4642, 0.5664], ["O", 0.5433, 0.9284, 0.7425], ["Ti", 0.9261, 0.568, 0.7106], ["Al", 0.6297, 0.9814, 0.7838], ["Al", 0.7915, 0.8313, 0.5535], ["O", 0.682, 0.2183, 0.883], ["N", 0.8535, 0.4176, 0.9714], ["Ti", 0.2139, 0.0298, 0.5092], ["Al", 0.8183, 0.1741, 0.8607], ["Al", 0.3912, 0.2838, 0.5265], ["N", 0.0709, 0.5184, 0.5203], ["N", 0.3884, 0.3634, 0.4769], ["O", 0.9371, 0.1057, 0.563], ["N", 0.1822, 0.246, 0.7416], ["O", 0.8174, 0.0412, 0.8818], ["N", 0.8586, 0.9228, 0.4681], ["O", 0.9681, 0.2116, 0.8535], ["Ti", 0.2012, 0.9303, 0.9113], ["O", 0.3209, 0.9794, 0.8779], ["N", 0.5533, 0.1366, 0.6954], ["Al", 0.5571, 0.8188, 0.7014], ["O", 0.1316, 0.2947, 0.6681], ["O", 0.9041, 0.95, 0.697], ["O", 0.7349, 0.5414, 0.6492], ["Al", 0.0721, 0.4335, 0.6567], ["O", 0.5964, 0.6352, 0.8742], ["Al", 0.0751, 0.0982, 0.8409], ["Al", 0.0552, 0.8209, 0.841], ["Al", 0.3237, 0.7469, 0.8522], ["Ti", 0.3913, 0.667, 0.7675], ["Ti", 0.6077, 0.0947, 0.5474], ["Ti", 0.7762, 0.3873, 0.6885], ["Ti", 0.8549, 0.0375, 0.5144], ["Al", 0.8707, 0.2144, 0.5998], ["O", 0.5613, 0.1236, 0.7832], ["O", 0.2941, 0.5959, 0.568], ["O", 0.9118, 0.8267, 0.7601], ["N", 0.1421, 0.8484, 0.7406], ["O", 0.1601, 0.2185, 0.824], ["O", 0.342, 0.8223, 0.5877], ["Al", 0.6959, 0.6641, 0.9178], ["O", 0.5389, 0.6914, 0.5629], ["Ti", 0.5795, 0.2922, 0.7324]]}, "structure_after_r2scan": {"lattice_angstrom": [[11.592, 0.0, 0.0], [0.0, 11.592, 0.0], [0.0, 0.0, 32.163]], "sites_fractional": [["Ge", 0.9929, 0.9698, 0.447], ["Ge", 0.2758, 0.266, 0.4499], ["Ge", 0.9942, 0.4735, 0.4693], ["Ge", 0.2534, 0.7789, 0.4548], ["Ge", 0.459, 0.9694, 0.4571], ["Ge", 0.7874, 0.2674, 0.4539], ["Ge", 0.4813, 0.4626, 0.4526], ["Ge", 0.7697, 0.7837, 0.4592], ["Ge", 0.1208, 0.378, 0.413], ["Sn", 0.3821, 0.1198, 0.4034], ["Ge", 0.1222, 0.8596, 0.4022], ["Sn", 0.3744, 0.6248, 0.4111], ["Ge", 0.6293, 0.3677, 0.4094], ["Sn", 0.8882, 0.1263, 0.4027], ["Ge", 0.6122, 0.8656, 0.4133], ["Sn", 0.8819, 0.6208, 0.4169], ["Ge", 0.0126, 0.262, 0.3595], ["Ge", 0.242, 0.9931, 0.3598], ["Ge", 0.9959, 0.7425, 0.3601], ["Ge", 0.2424, 0.4978, 0.3633], ["Ge", 0.511, 0.2552, 0.3596], ["Ge", 0.7389, 0.994, 0.3638], ["Ge", 0.5022, 0.7499, 0.3617], ["Ge", 0.7482, 0.4978, 0.3643], ["Ge", 0.125, 0.125, 0.3169], ["Ge", 0.375, 0.375, 0.3169], ["Ge", 0.125, 0.625, 0.3169], ["Ge", 0.375, 0.875, 0.3169], ["Ge", 0.625, 0.125, 0.3169], ["Ge", 0.875, 0.375, 0.3169], ["Ge", 0.625, 0.625, 0.3169], ["Ge", 0.875, 0.875, 0.3169], ["Ge", 0.0041, 0.9959, 0.2733], ["Ge", 0.2459, 0.2541, 0.2733], ["Ge", 0.0041, 0.4959, 0.2733], ["Ge", 0.2459, 0.7541, 0.2733], ["Ge", 0.5041, 0.9959, 0.2733], ["Ge", 0.7459, 0.2541, 0.2733], ["Ge", 0.5041, 0.4959, 0.2733], ["Ge", 0.7459, 0.7541, 0.2733], ["Ge", 0.125, 0.375, 0.2267], ["Sn", 0.375, 0.125, 0.2267], ["Ge", 0.125, 0.875, 0.2267], ["Sn", 0.375, 0.625, 0.2267], ["Ge", 0.625, 0.375, 0.2267], ["Sn", 0.875, 0.125, 0.2267], ["Ge", 0.625, 0.875, 0.2267], ["Sn", 0.875, 0.625, 0.2267], ["Ge", 0.0041, 0.2541, 0.1802], ["Ge", 0.2459, 0.9959, 0.1802], ["Ge", 0.0041, 0.7541, 0.1802], ["Ge", 0.2459, 0.4959, 0.1802], ["Ge", 0.5041, 0.2541, 0.1802], ["Ge", 0.7459, 0.9959, 0.1802], ["Ge", 0.5041, 0.7541, 0.1802], ["Ge", 0.7459, 0.4959, 0.1802], ["Ge", 0.125, 0.125, 0.1366], ["Ge", 0.375, 0.375, 0.1366], ["Ge", 0.125, 0.625, 0.1366], ["Ge", 0.375, 0.875, 0.1366], ["Ge", 0.625, 0.125, 0.1366], ["Ge", 0.875, 0.375, 0.1366], ["Ge", 0.625, 0.625, 0.1366], ["Ge", 0.875, 0.875, 0.1366], ["Ge", 0.9995, 0.0051, 0.0914], ["Ge", 0.2423, 0.25, 0.0913], ["Ge", 0.9974, 0.5067, 0.0939], ["Ge", 0.2421, 0.7562, 0.0922], ["Ge", 0.5042, 0.9949, 0.0906], ["Ge", 0.7431, 0.2538, 0.0896], ["Ge", 0.4981, 0.5005, 0.0932], ["Ge", 0.7549, 0.7499, 0.0938], ["Ge", 0.1104, 0.3793, 0.0509], ["Sn", 0.37, 0.1184, 0.0404], ["Ge", 0.0951, 0.8551, 0.048], ["Sn", 0.3829, 0.6379, 0.0434], ["Ge", 0.6121, 0.3794, 0.0454], ["Sn", 0.8874, 0.1455, 0.0387], ["Ge", 0.6452, 0.8764, 0.0485], ["Sn", 0.9005, 0.6527, 0.0408], ["Ge", 0.9702, 0.3274, 0.9908], ["Ge", 0.2326, 0.961, 0.003], ["Ge", 0.9737, 0.7967, 0.9749], ["Ge", 0.2449, 0.4907, 0.0078], ["Ge", 0.4621, 0.2824, 0.993], ["Ge", 0.7659, 0.9908, 0.9975], ["Ge", 0.5684, 0.7187, 0.0038], ["Ge", 0.7471, 0.5031, 0.0045], ["N", 0.3147, 0.9159, 0.4756], ["O", 0.4348, 0.7849, 0.8775], ["N", 0.7531, 0.2156, 0.8078], ["N", 0.2912, 0.8818, 0.9552], ["O", 0.4236, 0.7251, 0.7245], ["O", 0.507, 0.7774, 0.6433], ["N", 0.8675, 0.7072, 0.6751], ["O", 0.7149, 0.7914, 0.6025], ["O", 0.261, 0.211, 0.9244], ["N", 0.9144, 0.8259, 0.8723], ["N", 0.1916, 0.7903, 0.6618], ["Al", 0.2081, 0.3659, 0.9395], ["Al", 0.3862, 0.2695, 0.9008], ["Ti", 0.1451, 0.678, 0.7091], ["O", 0.1781, 0.7243, 0.4975], ["N", 0.6604, 0.6153, 0.9743], ["Ti", 0.2828, 0.4565, 0.6013], ["Ti", 0.9928, 0.9358, 0.749], ["Ti", 0.0417, 0.1821, 0.7119], ["Al", 0.9703, 0.0098, 0.6551], ["O", 0.311, 0.3658, 0.8024], ["N", 0.7297, 0.2569, 0.7266], ["N", 0.9146, 0.5642, 0.5986], ["O", 0.5225, 0.5794, 0.7798], ["O", 0.029, 0.9245, 0.616], ["Al", 0.1911, 0.9192, 0.6949], ["N", 0.0656, 0.2887, 0.9484], ["O", 0.3282, 0.3686, 0.984], ["O", 0.7426, 0.9862, 0.759], ["Al", 0.0034, 0.4513, 0.5681], ["O", 0.1338, 0.0241, 0.9646], ["O", 0.9387, 0.1143, 0.7526], ["O", 0.0231, 0.5842, 0.7485], ["Ti", 0.4191, 0.686, 0.599], ["Ti", 0.5829, 0.5211, 0.8341], ["O", 0.7152, 0.9586, 0.5411], ["O", 0.6847, 0.8071, 0.9016], ["Ti", 0.8376, 0.6994, 0.851], ["N", 0.9179, 0.4105, 0.6839], ["Ti", 0.2769, 0.2238, 0.7868], ["N", 0.8518, 0.8945, 0.9634], ["Al", 0.1553, 0.6297, 0.5371], ["Al", 0.021, 0.975, 0.5613], ["Ti", 0.4444, 0.0615, 0.7345], ["O", 0.2506, 0.5958, 0.7399], ["O", 0.3162, 0.794, 0.7998], ["O", 0.5274, 0.3921, 0.857], ["O", 0.5153, 0.0154, 0.5056], ["O", 0.9123, 0.1419, 0.6439], ["Al", 0.8127, 0.9013, 0.9063], ["O", 0.3865, 0.2299, 0.738], ["Al", 0.5926, 0.786, 0.8571], ["Ti", 0.4333, 0.8833, 0.9258], ["Al", 0.7863, 0.1333, 0.7591], ["N", 0.5147, 0.2213, 0.5474], ["O", 0.3188, 0.596, 0.8328], ["Al", 0.6074, 0.8863, 0.6248], ["Al", 0.0322, 0.3138, 0.8287], ["O", 0.0935, 0.0514, 0.8923], ["O", 0.1721, 0.7891, 0.8715], ["O", 0.5449, 0.0137, 0.6042], ["O", 0.3231, 0.1449, 0.6568], ["Ti", 0.7166, 0.6838, 0.6544], ["O", 0.2733, 0.1757, 0.5023], ["N", 0.0647, 0.0128, 0.496], ["O", 0.2961, 0.3981, 0.8919], ["O", 0.9896, 0.6645, 0.8246], ["O", 0.5181, 0.8061, 0.9611], ["Al", 0.598, 0.136, 0.9256], ["O", 0.5077, 0.0173, 0.9056], ["Ti", 0.7696, 0.3726, 0.7835], ["O", 0.7136, 0.1737, 0.5776], ["O", 0.73, 0.4796, 0.8242], ["N", 0.5659, 0.5393, 0.4898], ["Ti", 0.2663, 0.257, 0.6906], ["Al", 0.6221, 0.5567, 0.7351], ["O", 0.9174, 0.8722, 0.5475], ["Ti", 0.618, 0.3076, 0.5836], ["O", 0.1197, 0.4329, 0.6056], ["N", 0.7728, 0.4957, 0.7383], ["Ti", 0.9873, 0.6715, 0.6284], ["O", 0.6667, 0.8886, 0.6754], ["O", 0.7002, 0.7361, 0.8218], ["O", 0.1784, 0.508, 0.9593], ["O", 0.9068, 0.3424, 0.5812], ["O", 0.7395, 0.723, 0.5137], ["N", 0.4343, 0.1874, 0.8525], ["O", 0.5862, 0.3489, 0.7827], ["N", 0.5627, 0.4273, 0.7044], ["N", 0.078, 0.9513, 0.8077], ["Ti", 0.6368, 0.5876, 0.5328], ["N", 0.5135, 0.2938, 0.6303], ["Ti", 0.5789, 0.2527, 0.8326], ["Al", 0.1251, 0.1515, 0.9344], ["Al", 0.018, 0.5325, 0.8], ["O", 0.3183, 0.3463, 0.5681], ["O", 0.7495, 0.3217, 0.6318], ["Al", 0.7955, 0.4532, 0.6036], ["O", 0.3142, 0.393, 0.6659], ["O", 0.3053, 0.9703, 0.7254], ["O", 0.8798, 0.3697, 0.4798], ["O", 0.0999, 0.7123, 0.5829], ["N", 0.0708, 0.582, 0.6691], ["N", 0.6565, 0.6982, 0.7105], ["Al", 0.2656, 0.4559, 0.843], ["Ti", 0.428, 0.0315, 0.8492], ["O", 0.8099, 0.6109, 0.8951], ["O", 0.3179, 0.0497, 0.7979], ["O", 0.6739, 0.0719, 0.9652], ["N", 0.0863, 0.0366, 0.6944], ["Ti", 0.1823, 0.835, 0.6053], ["O", 0.1116, 0.4494, 0.8337], ["Ti", 0.7893, 0.8351, 0.7164], ["N", 0.4997, 0.2522, 0.9404], ["O", 0.9358, 0.3962, 0.7966], ["Al", 0.4675, 0.4232, 0.6589], ["O", 0.4224, 0.538, 0.6262], ["O", 0.554, 0.9223, 0.8302], ["Ti", 0.4787, 0.1426, 0.6403], ["O", 0.1786, 0.9709, 0.564], ["O", 0.7589, 0.1572, 0.4937], ["Ti", 0.2315, 0.9186, 0.7795], ["N", 0.6732, 0.4539, 0.5663], ["O", 0.5241, 0.9152, 0.741], ["Ti", 0.9057, 0.5577, 0.7101], ["Al", 0.61, 0.9676, 0.7824], ["Al", 0.7795, 0.8222, 0.5536], ["O", 0.6648, 0.2071, 0.881], ["N", 0.8577, 0.4268, 0.977], ["Ti", 0.2169, 0.0175, 0.5095], ["Al", 0.801, 0.1615, 0.859], ["Al", 0.3807, 0.2761, 0.5252], ["N", 0.0603, 0.5079, 0.5198], ["N", 0.3812, 0.3586, 0.4764], ["O", 0.9265, 0.098, 0.5599], ["N", 0.1692, 0.2253, 0.7422], ["O", 0.7994, 0.0311, 0.882], ["N", 0.8493, 0.9198, 0.4679], ["O", 0.9509, 0.1993, 0.8521], ["Ti", 0.1854, 0.9224, 0.9133], ["O", 0.3061, 0.969, 0.8797], ["N", 0.5352, 0.1236, 0.6939], ["Al", 0.5392, 0.8043, 0.7009], ["O", 0.1142, 0.2854, 0.6703], ["O", 0.8915, 0.9346, 0.6939], ["O", 0.7202, 0.531, 0.6484], ["Al", 0.0565, 0.4226, 0.6565], ["O", 0.5794, 0.6225, 0.8775], ["Al", 0.0598, 0.0865, 0.8411], ["Al", 0.0408, 0.8089, 0.8414], ["Al", 0.3072, 0.7367, 0.8524], ["Ti", 0.3731, 0.6535, 0.7678], ["Ti", 0.5904, 0.082, 0.5486], ["Ti", 0.7585, 0.376, 0.6867], ["Ti", 0.8349, 0.0296, 0.5143], ["Al", 0.859, 0.201, 0.5971], ["O", 0.5427, 0.1089, 0.7818], ["O", 0.2812, 0.5853, 0.568], ["O", 0.8922, 0.8181, 0.7596], ["N", 0.1248, 0.8363, 0.7399], ["O", 0.144, 0.2076, 0.8238], ["O", 0.3282, 0.8101, 0.5878], ["Al", 0.6836, 0.6551, 0.9196], ["O", 0.5264, 0.6805, 0.5622], ["Ti", 0.5621, 0.2808, 0.7307]]}, "definitions": "The barrier for holes is the channel's valence edge less the insulator's, and that for electrons is the insulator's conduction edge less the channel's. By our own rule, the glass's valence edge passes over one filled level for every 20 anions, which in oxides usually puts it 0.2 to 0.7 eV under the highest, and with nitrogen can put it further. Its conduction edge passes over up to as many empty levels that are spread over fewer than ten atoms.", "notes_on_the_results": {"caveats": ["The channel has next to no gap in this calculation, and any that the real one has would lower the barrier for electrons."], "why_null": "Most of this design's stacks have no gap, so charge can cross their interfaces and pin the line-up. The mean barriers are left null, as are those of each stack with no gap."}, "run_times": ["r²SCAN and HSE06 on the channel's crystal in our DFT code (8 atoms): 55 s on 16 vCPUs (Intel Xeon).", "melt, quench and vibrations of the glass with PET-MAD, 6 runs (116 atoms): 3,328 to 3,561 s each on 4 vCPUs (AMD EPYC).", "r²SCAN relaxation of the glass in our DFT code, 6 runs (116 atoms): 139 to 421 s each on 16 vCPUs (AMD EPYC, Intel Xeon).", "levels of the glass in our DFT code, once with HSE06 and twice with dielectric-dependent PBE0, 6 runs (116 atoms): 267 to 682 s each on 16 vCPUs (AMD EPYC, Intel Xeon).", "melt and quench of the insulator on the channel with PET-MAD, 10 runs (253 atoms): 645 to 1,975 s each on 16 vCPUs (AMD EPYC, Intel Xeon).", "r²SCAN relaxation of the stack in our DFT code, 10 runs (253 atoms): 251 to 527 s each on 16 vCPUs (AMD EPYC, Intel Xeon)."]}